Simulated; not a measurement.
{"material": "amorphous La₆₆Si₂₅Sr₉ oxynitride with 21% N", "family": "amorphous high-κ oxides", "design": {"base": "La", "second": "Sr", "second_percent": 9, "third": "Si", "third_percent": 25, "fourth": null, "fourth_percent": 0, "nitrogen": 21}, "nominal_atomic_percent": {"La": 27.16, "N": 12.36, "O": 46.49, "Si": 10.29, "Sr": 3.7}, "method": "One cell of this glass, which learned potentials quenched from the melt and DFT then relaxed. One cell's values scatter about the glass's. Springs kept the hot anions from pairing. So fast a quench leaves more disorder than a real glass has, and the composition may really crystallise or unmix. VASP then calculated the cells in r²SCAN+rVV10 at one k-point, without spin. A cell counts as relaxed if no force is over 0.15 eV/Å. A learned potential proposes how the ions follow a strain or a field, and directions in which it slides are pinned. That can leave one cell's modulus a fifth too high. The moduli are Voigt's averages, an upper bound. Neighbours are counted within 1.32 times the cation's usual distance to its three nearest anions, and their means are over the cations. The mean bond length averages each kind of bond's median. The formation energy is from the elements' crystals and molecules, whose runs had their own cutoff and k-meshes, with no correction. The electrons' responses are plain r²SCAN's. The spectrum is of independent electrons on a finer mesh, with the empty bands raised by HSE06's shift. Tauc's line is fitted where α is 30,000 to 200,000 per cm, and no gap is given where it ends well below the cells' lowest transitions. The index is at 633 nm, from ε∞ in a finite field, with that spectrum's dispersion.", "check_against_measurements": {"summary": "Against measurements on dense films and bulk glasses of oxides and oxynitrides, this method's mean error, and its root-mean-square error in a change, were: density 1% low and 5% (45 cases); Young's modulus 18% low and 21% (29 cases); index 1% high and 3% (34 cases); dielectric constant κ 3% low and 37% (76 cases); Tauc gap 13% low and 23% (31 cases, and 1 with no value). Over amorphous materials of all sorts, they were 1% high and 2% for 50 bond lengths, and 1% high and 13% for 53 coordination numbers. No formation energy or thermal conductivity was compared.", "properties": {"density": {"bar": "met", "least_change_taken_as_resolved": "12%"}, "Young's modulus": {"bar": "missed, with an error in a change of 21% (23% among films), against a bar of 11% and 64% for predicting no change", "least_change_taken_as_resolved": "26%"}, "refractive index": {"bar": "missed, with an error in a change of 4.1% among films, against a bar of 3.5% and 19% for predicting no change", "least_change_taken_as_resolved": "7%"}, "dielectric constant κ": {"bar": "missed, with an error in a change of 37% (45% among films), against a bar of 15% and 90% for predicting no change", "least_change_taken_as_resolved": "57%"}, "Tauc gap": {"bar": "missed, with an error in a change of 23%, against a bar of 9% and 39% for predicting no change", "least_change_taken_as_resolved": "26%"}, "mean bond length": {"bar": "missed, with an error in a change of 2.7% among films, against a bar of 2% and 22% for predicting no change", "least_change_taken_as_resolved": "4%"}, "mean coordination number": {"bar": "missed, with an error in a change of 13% (15% among films), against a bar of 10% and 69% for predicting no change", "least_change_taken_as_resolved": "17%"}}}, "known_limit": "In the comparison with measurements, five of nine films with much La or Zr had a calculated κ of 1.6 to 1.8 times the measured one, though two of LaLuO₃ had a third too little. So a rise in κ that comes from adding either may not be real.", "atoms_in_the_cell": {"La": 27, "N": 13, "O": 47, "Si": 11, "Sr": 4}, "density_g_per_cm3": 5.216, "youngs_modulus_gpa": 69.473, "mean_coordination": 5.667, "mean_bond_length_angstrom": 2.34, "formation_energy_ev_per_atom": -3.023, "static_dielectric_constant": 19.432, "refractive_index": 2.02, "tauc_gap_ev": 3.833, "bulk_modulus_gpa": 65.444, "shear_modulus_gpa": 26.254, "electronic_dielectric_constant": 3.928, "hse06_gap_between_levels_at_gamma_ev": 3.416, "failures": [], "structure_from_the_learned_potential": {"cubic_cell_side_angstrom": 11.935, "positions_angstrom": {"La": [[7.589, 10.25, 6.766], [8.701, 7.136, 5.255], [6.189, 6.168, 2.841], [1.073, 0.965, 6.755], [9.801, 1.378, 9.382], [10.661, 4.584, 6.872], [9.043, 1.319, 6.057], [8.081, 6.867, 9.447], [4.53, 0.252, 1.088], [1.86, 9.021, 7.161], [2.892, 4.498, 0.847], [7.648, 10.484, 3.288], [8.273, 1.346, 0.824], [5.068, 7.673, 5.85], [4.205, 6.33, 9.645], [7.134, 10.33, 11.045], [0.234, 10.355, 2.815], [3.897, 11.4, 9.211], [1.494, 4.282, 9.115], [4.941, 8.514, 0.619], [9.163, 7.566, 0.991], [0.922, 1.403, 0.028], [9.346, 4.116, 3.512], [10.751, 10.152, 10.732], [1.337, 7.671, 0.343], [6.871, 4.23, 6.887], [6.617, 3.209, 10.27]], "N": [[11.631, 8.683, 8.775], [10.687, 8.877, 3.907], [4.872, 4.331, 2.231], [11.744, 10.346, 6.384], [3.627, 3.957, 10.4], [6.905, 8.955, 4.992], [2.047, 1.18, 4.65], [9.629, 8.839, 6.636], [4.989, 1.587, 3.115], [6.068, 2.297, 0.546], [6.929, 0.367, 4.901], [4.035, 8.692, 8.192], [5.927, 8.062, 10.287]], "O": [[6.47, 5.931, 5.16], [8.736, 3.545, 5.632], [8.819, 8.829, 10.943], [8.887, 11.815, 11.005], [1.51, 6.836, 9.804], [9.859, 10.836, 8.433], [3.553, 6.728, 0.052], [4.963, 1.666, 9.398], [4.396, 7.611, 3.196], [7.932, 2.283, 8.161], [8.673, 5.807, 7.291], [9.365, 11.003, 5.103], [3.119, 1.225, 11.132], [10.463, 1.975, 4.29], [8.53, 6.144, 2.831], [11.806, 9.594, 0.802], [4.553, 10.483, 11.353], [6.078, 10.455, 8.806], [2.725, 11.336, 7.223], [11.228, 7.295, 11.088], [3.296, 5.621, 7.519], [6.344, 5.207, 9.098], [5.687, 2.784, 5.442], [10.634, 5.523, 4.787], [0.188, 0.95, 2.53], [11.225, 5.722, 8.999], [9.725, 0.096, 2.421], [1.152, 6.909, 6.42], [2.317, 0.073, 2.022], [2.775, 5.635, 4.873], [2.402, 2.057, 8.774], [1.231, 4.26, 6.663], [0.693, 3.482, 11.155], [10.269, 2.62, 1.75], [6.683, 8.181, 7.707], [0.893, 5.89, 1.511], [2.016, 8.698, 2.631], [4.327, 10.143, 2.693], [2.103, 2.699, 2.245], [7.048, 8.325, 1.501], [8.924, 2.818, 10.967], [8.559, 5.942, 11.551], [6.846, 11.358, 1.214], [11.755, 0.323, 10.4], [7.173, 2.77, 3.122], [10.989, 2.171, 7.419], [3.236, 9.212, 4.966]], "Si": [[2.143, 5.61, 6.356], [10.734, 9.649, 7.671], [5.691, 2.863, 2.092], [3.558, 2.329, 9.948], [11.836, 7.149, 9.555], [10.43, 9.749, 5.332], [5.599, 8.821, 8.804], [3.465, 8.933, 3.365], [10.593, 1.399, 2.811], [6.249, 1.775, 4.28], [1.804, 1.287, 3.012]], "Sr": [[3.521, 3.405, 4.385], [0.631, 6.741, 3.916], [4.073, 11.606, 4.877], [10.554, 4.572, 11.63]]}}, "structure_relaxed_by_dft": {"cubic_cell_side_angstrom": 11.938, "positions_angstrom": {"La": [[7.597, 10.261, 6.79], [8.713, 7.148, 5.244], [6.199, 6.14, 2.821], [1.093, 1.012, 6.77], [9.824, 1.374, 9.405], [10.67, 4.597, 6.879], [9.024, 1.325, 6.062], [8.078, 6.859, 9.454], [4.532, 0.242, 1.092], [1.867, 9.007, 7.148], [2.896, 4.49, 0.828], [7.662, 10.481, 3.302], [8.275, 1.337, 0.835], [5.081, 7.685, 5.849], [4.203, 6.327, 9.633], [7.137, 10.316, 11.07], [0.217, 10.354, 2.809], [3.898, 11.405, 9.217], [1.474, 4.285, 9.122], [4.94, 8.519, 0.62], [9.176, 7.573, 0.982], [0.919, 1.394, 0.047], [9.367, 4.103, 3.526], [10.746, 10.13, 10.718], [1.332, 7.667, 0.349], [6.875, 4.252, 6.878], [6.642, 3.199, 10.261]], "N": [[11.656, 8.697, 8.764], [10.633, 8.884, 3.886], [4.873, 4.334, 2.203], [11.754, 10.337, 6.351], [3.61, 3.979, 10.4], [6.885, 9.002, 5.013], [2.089, 1.189, 4.664], [9.625, 8.848, 6.641], [4.994, 1.599, 3.106], [6.085, 2.29, 0.531], [6.941, 0.379, 4.892], [4.031, 8.728, 8.2], [5.923, 8.06, 10.299]], "O": [[6.484, 5.947, 5.149], [8.737, 3.551, 5.635], [8.812, 8.82, 10.914], [8.875, 11.807, 11.019], [1.525, 6.829, 9.805], [9.894, 10.862, 8.42], [3.55, 6.733, 0.06], [4.965, 1.67, 9.418], [4.406, 7.599, 3.184], [7.945, 2.294, 8.175], [8.679, 5.819, 7.289], [9.359, 11.017, 5.118], [3.119, 1.266, 11.172], [10.464, 1.956, 4.308], [8.55, 6.136, 2.81], [11.795, 9.591, 0.801], [4.474, 10.478, 11.358], [6.093, 10.464, 8.835], [2.696, 11.334, 7.265], [11.233, 7.336, 11.075], [3.323, 5.673, 7.473], [6.34, 5.198, 9.101], [5.692, 2.802, 5.431], [10.633, 5.529, 4.799], [0.206, 0.935, 2.566], [11.228, 5.739, 8.994], [9.743, 0.074, 2.424], [1.12, 6.887, 6.413], [2.329, 0.059, 2.036], [2.736, 5.625, 4.837], [2.399, 2.059, 8.79], [1.258, 4.239, 6.681], [0.646, 3.457, 11.129], [10.288, 2.607, 1.763], [6.671, 8.181, 7.718], [0.844, 5.879, 1.483], [2.014, 8.68, 2.627], [4.322, 10.143, 2.695], [2.114, 2.688, 2.239], [7.065, 8.351, 1.495], [8.939, 2.805, 10.993], [8.57, 5.94, 11.541], [6.84, 11.357, 1.217], [11.749, 0.297, 10.447], [7.18, 2.801, 3.105], [10.993, 2.189, 7.448], [3.227, 9.198, 4.966]], "Si": [[2.14, 5.607, 6.338], [10.755, 9.657, 7.654], [5.693, 2.864, 2.072], [3.559, 2.344, 9.962], [11.852, 7.167, 9.546], [10.422, 9.754, 5.328], [5.596, 8.831, 8.819], [3.466, 8.919, 3.363], [10.609, 1.382, 2.822], [6.254, 1.786, 4.268], [1.826, 1.277, 3.027]], "Sr": [[3.529, 3.418, 4.368], [0.614, 6.736, 3.901], [4.101, 11.601, 4.893], [10.559, 4.561, 11.72]]}}, "run_times": ["melt and quench on the learned potential PET-MAD-S 1.6 (with VASP's single points, to correct its pressure), 6 runs (97 to 102 atoms): 8,352 to 12,024 s each on 4 vCPUs (AMD EPYC).", "r²SCAN+rVV10 relaxation in VASP, 6 runs (97 to 102 atoms): 339 to 1,983 s each on 16 vCPUs (AMD EPYC, Intel Xeon).", "r²SCAN response to a field in VASP, 4 runs (97 to 102 atoms): 2,651 to 4,589 s each on 16 vCPUs (AMD EPYC, Intel Xeon).", "r²SCAN+rVV10 force constants in VASP, 4 runs (97 to 102 atoms): 1,047 to 1,506 s each on 16 vCPUs (AMD EPYC, Intel Xeon).", "r²SCAN+rVV10 elastic constants in VASP, 6 runs (97 to 102 atoms): 2,400 to 5,164 s each on 16 vCPUs (AMD EPYC, Intel Xeon).", "HSE06 levels in VASP, 4 runs (97 to 102 atoms): 399 to 513 s each on 16 vCPUs (AMD EPYC, Intel Xeon).", "r²SCAN optical spectrum in VASP, 4 runs (97 to 102 atoms): 1,086 to 2,018 s each on 16 vCPUs (AMD EPYC).", "r²SCAN response to a field in VASP (again, by damped steps, as the Born charges had missed their sum rule) (100 atoms): 3,193 s on 16 vCPUs (Intel Xeon)."]}